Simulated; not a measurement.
{"title": "Electromigration barriers: the Ta adatom on Al3Ta(112)", "crystal": {"formula": "Al3Ta", "structure": "D022", "space group": "I4/mmm (139)", "r²SCAN conventional cell's edges in Å, and its angles": [3.835, 3.835, 8.504, 90.0, 90.0, 90.0]}, "face": "An ideal cut, bare and relaxed, with no search for a reconstruction or segregation. It has Al and Ta outermost. Of the 5 densest lattice planes that were compared, this has the lowest r²SCAN surface energy, as the mean of a cut's two sides.", "method": "Plane-wave PAW DFT, in a periodic slab of 80 atoms, 9.4 Å thick, with its lowest layers held, about 15 Å of vacuum and a dipole correction, at the perfect crystal's lattice at 0 K, with no spin–orbit coupling or zero-point energy. The learned potential PET-MAD proposed the starting structures, and gives none of the values. Structures and vibrations are r²SCAN's, without spin, with 0.25 eV of Gaussian smearing and k-points about 0.19 Å⁻¹ apart. Energies are single points on an interpolated mesh that is twice as fine, extrapolated from 0.15 eV of smearing to none, each with a search for lower electronic and magnetic states at 0.29 Å⁻¹. PBEsol and RPBE take those structures, scaled to their own volumes of the crystal. The smooth cutoff's middle is 360 eV in r²SCAN and 360 eV in the others. The vibrations of form 2, form 3 and the saddle of hop 1 were run separately, in 16 minutes on an H100, and aren't among its listed runs.", "lab_check": "This method missed its lab check. The main method differed from 11 measured barriers of a metal's own adatom, on faces of Al, Cu, Ir, Rh and W, by 22% on average (9 too high), and gave no value for 1 more. Our limit for passing is 20%. Vacancies, formation energies and compounds' faces are unchecked.", "our_tests": "In r²SCAN, on pure metals, larger slabs moved 47 defects' easiest barriers on average by 5% of their mean size (0.29 eV at most, and 8 by over 10%), their formation energies by 10% (0.22 eV, and 22), and 39 activation energies by 4% (0.28 eV, and 7). Denser k-points moved barriers and activation energies by under 1% on average, and δD's prefactor by up to twofold. Compounds' faces weren't tested so. A search can miss a lower form or route. ", "about": "As this defect travels it carries 1 Ta atom with it. A migration barrier is the highest saddle of the lowest route found on which the defect advances without end, over the lowest form that has the same atoms, which needn't lie on that route. How much it carries depends on its number too, so the activation energy adds its formation energy, with atoms taken from or given to the bulk. That is an effective energy at 300 °C, with the chemical potentials that the bulk's single defects set at the exact composition. δD is its number per area in equilibrium, with its vibrations' entropy, times its diffusion coefficient and an atom's volume, on a terrace with no steps or thermal expansion. Neither δD nor the activation energy is given where it forms for under 0.15 eV in this slab, since a face with so cheap a defect wouldn't stay as it was cut. Rates are from classical harmonic transition-state theory, with the forms in equilibrium with each other, and are poor for barriers under about 0.15 eV. All methods use r²SCAN's vibrations of all the free atoms, in which any mode under 0.6 THz counts as that, but for a saddle's unstable one. Diffusion is that of a walk on the listed hops. A hop with no prefactor of its own takes that of r²SCAN's limiting one, and a form with no vibrations of its own takes the entropy of r²SCAN's lowest. The walk's count of parallel paths can be threefold off. The temperatures stand for a working chip, an accelerated test and the hottest step in making its wiring, at zero pressure. The current's force isn't calculated here. Lengths are in Å, volumes in Å³, charges in e and moments in μB. Bader charges are rough, and are left out where the program found their basins unstable. In r²SCAN the Ta adatom on (112) rests at 0 K as Ta on Al's site and Al adatom, which is 1.57 eV lower, and its barrier counts from there.", "search": {"about": "The potential tried the extra atom's hops, alone and in exchange with a neighbour. The defect could have at most two further misplaced atoms or empty sites, within about 5 Å, and no deeper than 1.6 Å. It sought no saddle over 7 eV. r²SCAN screened the likely hops by single points, and refined the lowest routes by climbing-image elastic bands.", "on the potential": {"forms": 13, "elastic bands": 145}, "in r²SCAN": {"single points": 17, "relaxations": 8, "elastic bands": 5}}, "supercell": [[10.0868, 5.4239, 0.0], [0.0, 10.8478, 0.0], [0.0, 0.0, 24.0]], "top layers of the clean face, in r²SCAN": {"Al": {"mean Bader charge": 0.23}, "Ta": {"mean Bader charge": -1.21}}, "forms, with energies over each method's lowest": [{"form": 1, "energy, eV": {"r²SCAN": 0.0, "PBEsol": 0.0, "RPBE": 0.0}, "in r²SCAN": {"parts": [{"part": "Ta on Al's site", "site's depth under the top": 0.0, "neighbours": {"Ta": "1 at 2.74, 2 at 2.78", "Al": "1 at 2.76, 3 at 2.81, 1 at 2.84, 2 at 2.96"}}, {"part": "Al adatom", "height over the top": 1.93, "straight beneath": "Al, 6.7 down", "neighbours": {"Ta": "1 at 2.59, 1 at 2.76", "Al": "1 at 2.92"}}], "the parts' distances from each other, from an antisite's lattice site": [2.58], "structure": {"elements, in order": "Al24Ta8Al36Ta13", "positions": [[4.2537, 2.7119, 6.5], [1.732, 1.356, 6.5], [1.732, 4.0679, 6.5], [0.6686, 10.8478, 8.7865], [3.1903, 4.0679, 8.7865], [3.1903, 12.2037, 8.7865], [4.2537, 8.1358, 6.5], [1.732, 6.7799, 6.5], [1.732, 9.4918, 6.5], [0.6686, 5.4239, 8.7865], [3.1903, 9.4918, 8.7865], [3.1903, 6.7799, 8.7865], [9.2971, 8.1358, 6.5], [6.7754, 6.7799, 6.5], [6.7754, 9.4918, 6.5], [5.712, 5.4239, 8.7865], [8.2337, 9.4918, 8.7865], [8.2337, 6.7799, 8.7865], [9.2971, 13.5597, 6.5], [6.7754, 12.2037, 6.5], [6.7754, 4.0679, 6.5], [5.712, 10.8478, 8.7865], [8.2337, 14.9156, 8.7865], [8.2337, 12.2037, 8.7865], [4.2537, 10.8478, 6.5], [0.6686, 2.7119, 8.7865], [4.2537, 5.4239, 6.5], [0.6686, 8.1358, 8.7865], [9.2971, 5.4239, 6.5], [5.712, 8.1358, 8.7865], [9.2971, 10.8478, 6.5], [5.712, 13.5597, 8.7865], [2.0937, 2.7105, 11.0957], [4.6205, 12.2058, 11.0903], [4.6229, 4.0691, 11.0968], [3.4906, 10.8514, 13.3832], [1.0363, 4.0912, 13.3806], [1.0201, 1.3186, 13.394], [2.5171, 12.1722, 15.8714], [2.5435, 4.1268, 15.832], [2.1034, 8.1376, 11.0925], [4.6289, 6.775, 11.0938], [4.6237, 9.496, 11.087], [3.5023, 5.4229, 13.3832], [1.0269, 9.482, 13.3904], [1.0318, 6.8036, 13.3795], [10.1234, 13.5848, 15.8814], [2.524, 6.7419, 15.6919], [2.5187, 9.5461, 15.69], [7.1364, 8.1352, 11.0933], [9.6675, 6.7776, 11.0881], [9.668, 9.498, 11.0847], [8.5267, 5.406, 13.3777], [6.0567, 9.4956, 13.391], [6.0711, 6.7832, 13.4163], [5.0209, 8.1396, 15.8879], [7.5903, 6.7589, 15.7653], [7.5407, 9.5238, 15.6858], [7.1341, 13.5618, 11.0981], [9.6634, 12.2053, 11.0868], [9.6644, 14.9182, 11.0902], [8.5314, 10.8713, 13.3568], [6.0475, 4.0644, 13.3966], [6.0389, 12.2131, 13.3768], [5.0162, 2.7185, 15.9091], [7.4907, 12.1452, 15.6845], [7.5232, 4.1319, 15.7054], [9.5172, 9.7696, 17.8261], [2.0997, 10.8517, 11.0789], [3.5378, 2.7108, 13.4005], [10.0254, 5.3937, 15.5624], [2.0974, 5.4197, 11.0838], [3.5603, 8.1398, 13.3848], [10.0147, 10.9091, 15.5509], [7.1461, 5.4224, 11.076], [8.5978, 8.1408, 13.3896], [4.9771, 5.4294, 15.5595], [7.1439, 10.8487, 11.071], [8.5778, 13.5597, 13.4138], [4.973, 10.8554, 15.5428], [10.1835, 8.174, 15.6724]]}}}, {"form": 2, "energy, eV": {"r²SCAN": 0.12, "PBEsol": 0.1, "RPBE": 0.11}, "in r²SCAN": {"parts": [{"part": "Ta on Al's site", "site's depth under the top": 0.2}, {"part": "Al adatom", "height over the top": 1.94, "straight beneath": "Al, 4.4 down", "neighbours": {"Ta": "1 at 2.61, 1 at 2.72", "Al": "1 at 2.85"}}], "the parts' distances from each other, from an antisite's lattice site": [2.72], "its vibrations' entropy over form 1's, in k": -0.2, "its share of these defects at 300 °C": 0.06}}, {"form": 3, "energy, eV": {"r²SCAN": 0.14, "PBEsol": 0.12, "RPBE": 0.15}, "in r²SCAN": {"parts": [{"part": "Ta on Al's site", "site's depth under the top": 0.2}, {"part": "Al adatom", "straight beneath": "no atom", "neighbours": {"Ta": "1 at 2.63, 1 at 2.74", "Al": "1 at 2.71"}}], "the parts' distances from each other, from an antisite's lattice site": [2.77], "its vibrations' entropy over form 1's, in k": -0.5, "its share of these defects at 300 °C": 0.03}}, {"form": 4, "energy, eV": {"r²SCAN": 1.57, "PBEsol": 1.56, "RPBE": 1.45}, "in r²SCAN": {"parts": [{"part": "Ta adatom", "height over the top": 1.58, "straight beneath": "no atom", "neighbours": {"Ta": "1 at 2.44", "Al": "1 at 2.57, 1 at 2.78, 1 at 2.95"}}]}}, {"form": 5, "energy, eV": {"r²SCAN": 1.64, "PBEsol": 1.64, "RPBE": 1.51}, "in r²SCAN": {"parts": [{"part": "Ta adatom", "height over the top": 1.66, "straight beneath": "Al, 4.2 down", "neighbours": {"Ta": "1 at 2.41", "Al": "1 at 2.62, 1 at 2.76, 1 at 3.06"}, "moment": 0.96}]}}, {"form": 6, "energy, eV": {"r²SCAN": 1.8, "PBEsol": 1.82, "RPBE": 1.72}, "in r²SCAN": {"parts": [{"part": "Ta adatom", "height over the top": 1.1, "straight beneath": "Al, 10.5 down", "neighbours": {"Al": "1 at 2.46, 2 at 2.67", "Ta": "2 at 2.90"}, "moment": 0.29}], "dumbbell": "Ta and Al share Al's site, 2.46 Å apart.", "other atoms far off any site, with that distance": [["Al", 1.18]]}}], "hops, with energies likewise": [{"hop": 1, "from form": 4, "to form": 5, "moves": ["Ta goes 2.65 Å"], "saddle, eV": {"r²SCAN": 1.96, "PBEsol": 2.05, "RPBE": 1.88}, "r²SCAN Vineyard prefactor from form 1, THz": 2.1, "note": "To within 0.15 Å, its saddle is also that of this hop in another orientation, and they share its rate in the diffusion."}, {"hop": 2, "from form": 6, "to form": 5, "moves": ["Ta goes 3.09 Å", "Al goes 1.18 Å, from off the sites to Al's site"], "saddle, eV": {"r²SCAN": 2.09, "PBEsol": 2.13, "RPBE": 1.97}, "r²SCAN Vineyard prefactor from form 1, THz": 0.48, "note": "To within 0.15 Å, its saddle is also that of hop 3, and they share its rate in the diffusion."}, {"hop": 3, "from form": 5, "to form": 6, "moves": ["Ta goes 2.55 Å", "Al goes 1.33 Å, from Al's site to off the sites"], "saddle, eV": {"r²SCAN": 2.09, "PBEsol": 2.13, "RPBE": 1.97}, "r²SCAN Vineyard prefactor from form 1, THz": 0.48, "note": "To within 0.15 Å, its saddle is also that of hop 2, and they share its rate in the diffusion."}, {"hop": 4, "from form": 5, "to form": 4, "moves": ["Ta goes 2.6 Å"], "saddle, eV": {"r²SCAN": 2.11, "PBEsol": 2.12, "RPBE": 2.0}, "r²SCAN Vineyard prefactor from form 1, THz": 1.9}], "directions": {"along [11-1]": {"the hops in one period of r²SCAN's route, each in some orientation and sense": [4, 1], "limiting hop": {"r²SCAN": 4, "PBEsol": 4, "RPBE": 4}, "migration barrier, eV": {"r²SCAN": 2.11, "PBEsol": 2.12, "RPBE": 2.0, "spread": "0.12 eV, or 6% of their mean size"}, "form 1 isn't on this route, whose barrier from its own lowest form is, in eV": {"r²SCAN": 0.54, "PBEsol": 0.56, "RPBE": 0.55}, "activation energy, with its formation, eV": {"r²SCAN": 3.97, "PBEsol": 3.83, "RPBE": 3.52, "spread": "0.46 eV, or 12% of their mean size"}, "rates": {"r²SCAN unstable mode, i THz": 1.6, "r²SCAN Vineyard prefactor from form 1, in the fixed cell, THz": 1.9, "log10 of the passages over one such saddle each way, per second, over the number of defects in the lowest form": {"100 °C": {"r²SCAN": -16.3, "PBEsol": -16.3, "RPBE": -14.7, "spread": 1.6}, "300 °C": {"r²SCAN": -6.3, "PBEsol": -6.3, "RPBE": -5.3, "spread": 1.0}, "400 °C": {"r²SCAN": -3.6, "PBEsol": -3.6, "RPBE": -2.7, "spread": 0.9}}}, "log10 of the defect's own diffusion coefficient at 300 °C, in cm²/s": {"r²SCAN": -21.0, "PBEsol": -21.2, "RPBE": -20.0}, "log10 of δD, in cm³/s": {"100 °C": {"r²SCAN": -62.6, "PBEsol": -60.7, "RPBE": -56.4, "spread": 6.2}, "300 °C": {"r²SCAN": -43.9, "PBEsol": -42.7, "RPBE": -39.9, "spread": 4.0}, "400 °C": {"r²SCAN": -38.7, "PBEsol": -37.8, "RPBE": -35.3, "spread": 3.4}}, "limiting saddle, in r²SCAN": {"moving atoms": [{"element": "Ta", "off the straight line": 0.85, "neighbours": {"Ta": "1 at 2.35", "Al": "1 at 2.64, 1 at 3.12, 1 at 3.15"}, "Bader charge": -0.55, "moment": 1.18}], "structure": {"elements, in order": "Al24Ta8Al36Ta13", "positions": [[4.2537, 2.7119, 6.5], [1.732, 1.356, 6.5], [1.732, 4.0679, 6.5], [0.6686, 10.8478, 8.7865], [3.1903, 4.0679, 8.7865], [3.1903, 12.2037, 8.7865], [4.2537, 8.1358, 6.5], [1.732, 6.7799, 6.5], [1.732, 9.4918, 6.5], [0.6686, 5.4239, 8.7865], [3.1903, 9.4918, 8.7865], [3.1903, 6.7799, 8.7865], [9.2971, 8.1358, 6.5], [6.7754, 6.7799, 6.5], [6.7754, 9.4918, 6.5], [5.712, 5.4239, 8.7865], [8.2337, 9.4918, 8.7865], [8.2337, 6.7799, 8.7865], [9.2971, 13.5597, 6.5], [6.7754, 12.2037, 6.5], [6.7754, 4.0679, 6.5], [5.712, 10.8478, 8.7865], [8.2337, 14.9156, 8.7865], [8.2337, 12.2037, 8.7865], [4.2537, 10.8478, 6.5], [0.6686, 2.7119, 8.7865], [4.2537, 5.4239, 6.5], [0.6686, 8.1358, 8.7865], [9.2971, 5.4239, 6.5], [5.712, 8.1358, 8.7865], [9.2971, 10.8478, 6.5], [5.712, 13.5597, 8.7865], [2.094, 2.7102, 11.105], [4.6253, 12.2013, 11.0942], [4.6181, 4.0728, 11.0861], [3.4982, 10.8421, 13.3851], [0.983, 4.0623, 13.3748], [1.0061, 1.3534, 13.4101], [10.0304, 8.1191, 15.9054], [2.4935, 12.1476, 15.7207], [2.428, 4.1193, 15.6667], [2.0923, 8.1373, 11.1047], [4.6201, 6.7731, 11.0855], [4.6264, 9.49, 11.0969], [3.4293, 5.4184, 13.3349], [1.0141, 9.4858, 13.3979], [1.0116, 6.7852, 13.4282], [10.0332, 13.552, 15.9163], [2.4979, 6.7472, 15.8331], [2.4668, 9.5212, 15.7068], [7.1444, 8.1394, 11.0885], [9.6701, 6.7768, 11.0954], [9.6609, 9.4932, 11.082], [8.5144, 5.4242, 13.4017], [6.0583, 9.4963, 13.4092], [6.0948, 6.8174, 13.3538], [4.9319, 8.2048, 15.8855], [7.5258, 6.7205, 15.8226], [7.5463, 9.5092, 15.7203], [7.149, 13.5539, 11.0854], [9.6683, 12.2013, 11.0958], [9.67, 14.9235, 11.0937], [8.5398, 10.8426, 13.3797], [6.0882, 4.0242, 13.3486], [6.0652, 12.1988, 13.4017], [5.0466, 2.704, 15.9202], [7.5412, 12.1445, 15.7113], [7.5548, 4.1149, 15.6983], [2.1045, 10.8498, 11.08], [3.5434, 2.7219, 13.4288], [9.9973, 5.4084, 15.574], [2.09, 5.4249, 11.0581], [3.5435, 8.1126, 13.4104], [10.0163, 10.8348, 15.5669], [7.145, 5.4239, 11.0788], [8.5869, 8.1334, 13.391], [4.9586, 5.4127, 15.4205], [7.1423, 10.8447, 11.0735], [8.5912, 13.5569, 13.3834], [4.9669, 10.8777, 15.5706], [4.9914, 6.2261, 17.6297]]}}}, "across [11-1]": {"the hops in one period of r²SCAN's route, each in some orientation and sense": [3, 2], "limiting hop": {"r²SCAN": 3, "PBEsol": 3, "RPBE": 3}, "migration barrier, eV": {"r²SCAN": 2.09, "PBEsol": 2.13, "RPBE": 1.97, "spread": "0.16 eV, or 8% of their mean size"}, "form 1 isn't on this route, whose barrier from its own lowest form is, in eV": {"r²SCAN": 0.45, "PBEsol": 0.49, "RPBE": 0.46}, "each method's limiting saddle over the plain Ta adatom on (112), eV": {"r²SCAN": 0.52, "PBEsol": 0.57, "RPBE": 0.52}, "activation energy, with its formation, eV": {"r²SCAN": 3.95, "PBEsol": 3.84, "RPBE": 3.49, "spread": "0.46 eV, or 12% of their mean size"}, "rates": {"r²SCAN unstable mode, i THz": 1.2, "r²SCAN Vineyard prefactor from form 1, in the fixed cell, THz": 0.48, "log10 of the passages over one such saddle each way, per second, over the number of defects in the lowest form": {"100 °C": {"r²SCAN": -16.6, "PBEsol": -17.1, "RPBE": -14.9, "spread": 2.2}, "300 °C": {"r²SCAN": -6.7, "PBEsol": -7.0, "RPBE": -5.6, "spread": 1.4}, "400 °C": {"r²SCAN": -4.0, "PBEsol": -4.2, "RPBE": -3.0, "spread": 1.2}}}, "log10 of the defect's own diffusion coefficient at 300 °C, in cm²/s": {"r²SCAN": -21.9, "PBEsol": -22.2, "RPBE": -20.8}, "log10 of δD, in cm³/s": {"100 °C": {"r²SCAN": -63.4, "PBEsol": -61.9, "RPBE": -57.2, "spread": 6.2}, "300 °C": {"r²SCAN": -44.8, "PBEsol": -43.8, "RPBE": -40.7, "spread": 4.1}, "400 °C": {"r²SCAN": -39.6, "PBEsol": -38.8, "RPBE": -36.1, "spread": 3.5}}, "limiting saddle, in r²SCAN": {"moving atoms": [{"element": "Ta", "off the straight line": 0.28, "neighbours": {"Al": "1 at 2.52, 1 at 2.59, 1 at 3.08", "Ta": "1 at 2.60"}, "moment": 0.89}, {"element": "Al", "off the straight line": 0.12, "neighbours": {"Ta": "1 at 2.59, 1 at 2.67, 1 at 2.69, 1 at 2.89", "Al": "1 at 2.61, 1 at 2.69, 1 at 2.73, 1 at 2.79, 1 at 3.10"}}], "structure": {"elements, in order": "Al24Ta8Al36Ta13", "positions": [[4.2537, 2.7119, 6.5], [1.732, 1.356, 6.5], [1.732, 4.0679, 6.5], [0.6686, 10.8478, 8.7865], [3.1903, 4.0679, 8.7865], [3.1903, 12.2037, 8.7865], [4.2537, 8.1358, 6.5], [1.732, 6.7799, 6.5], [1.732, 9.4918, 6.5], [0.6686, 5.4239, 8.7865], [3.1903, 9.4918, 8.7865], [3.1903, 6.7799, 8.7865], [9.2971, 8.1358, 6.5], [6.7754, 6.7799, 6.5], [6.7754, 9.4918, 6.5], [5.712, 5.4239, 8.7865], [8.2337, 9.4918, 8.7865], [8.2337, 6.7799, 8.7865], [9.2971, 13.5597, 6.5], [6.7754, 12.2037, 6.5], [6.7754, 4.0679, 6.5], [5.712, 10.8478, 8.7865], [8.2337, 14.9156, 8.7865], [8.2337, 12.2037, 8.7865], [4.2537, 10.8478, 6.5], [0.6686, 2.7119, 8.7865], [4.2537, 5.4239, 6.5], [0.6686, 8.1358, 8.7865], [9.2971, 5.4239, 6.5], [5.712, 8.1358, 8.7865], [9.2971, 10.8478, 6.5], [5.712, 13.5597, 8.7865], [2.0999, 2.7064, 11.1038], [4.6152, 12.1958, 11.0985], [4.6212, 4.0692, 11.0931], [3.4878, 10.8377, 13.4222], [1.0172, 4.0559, 13.398], [1.0191, 1.3432, 13.4062], [10.0783, 8.1325, 15.8999], [2.5006, 12.1175, 15.7391], [2.4712, 4.1339, 15.7647], [2.1011, 8.133, 11.0976], [4.6234, 6.7785, 11.0855], [4.6209, 9.4901, 11.0911], [3.5039, 5.4085, 13.3597], [1.0329, 9.4613, 13.4542], [0.959, 6.767, 13.2994], [9.9287, 13.5647, 15.9328], [2.2528, 6.7547, 15.5106], [2.5349, 9.4264, 15.8431], [7.1511, 8.1405, 11.0783], [9.6756, 6.7753, 11.0934], [9.673, 9.4949, 11.0875], [8.5522, 5.4274, 13.3803], [6.0806, 9.533, 13.36], [6.0992, 6.8013, 13.3604], [5.3886, 8.2229, 15.6531], [7.6286, 6.7324, 15.7305], [7.629, 9.563, 15.7153], [7.1252, 13.5646, 11.0995], [9.6487, 12.2056, 11.054], [9.6777, 14.9214, 11.1039], [8.5303, 10.8553, 13.3505], [6.0516, 4.0628, 13.4146], [6.0459, 12.2209, 13.4017], [5.002, 2.7609, 15.9105], [7.5133, 12.1756, 15.6905], [7.5263, 4.1374, 15.7193], [2.1083, 10.8399, 11.0892], [3.5356, 2.7071, 13.4169], [10.0152, 5.407, 15.5749], [2.1004, 5.4214, 11.0654], [3.5706, 8.124, 13.404], [9.9788, 10.8555, 15.5258], [7.1429, 5.4287, 11.085], [8.607, 8.1405, 13.3723], [4.8879, 5.5762, 15.6129], [7.1384, 10.8506, 11.0668], [8.5653, 13.5692, 13.3804], [4.9901, 10.8667, 15.5941], [3.8466, 7.1265, 17.4213]]}}}}, "for reference, copper's adatom on (111), calculated alike": {"migration barrier, eV": {"r²SCAN": 0.05, "PBEsol": 0.05, "RPBE": 0.05}, "activation energy, with its formation, eV": {"r²SCAN": 0.94, "PBEsol": 0.99, "RPBE": 0.75}}, "doubts": ["Some of these results are doubtful; see the notes after them."], "notes_on_the_results": {"doubts": ["The search found other magnetic states, lower by up to 0.14 eV in r²SCAN and 0.03 eV in RPBE. Their energies are used, but their structures weren't relaxed again. r²SCAN tends to overstate metals' magnetism."]}, "run_times": ["r²SCAN relaxation of the crystal, and its stresses in each functional, in the DFT code (4 atoms): 84 s on 16 vCPUs (AMD EPYC).", "r²SCAN relaxation of the clean face in the DFT code (20 atoms): 21 s on 16 vCPUs (AMD EPYC).", "r²SCAN relaxation (80 atoms): 11 s on one H100.", "r²SCAN single point, with a search for lower electronic states, in the DFT code, 4 runs (80 to 81 atoms): 20 to 34 s each on one H100.", "PBEsol single point, with a search for lower electronic states, in the DFT code, 5 runs (80 to 81 atoms): 14 to 20 s each on one H100.", "RPBE single point, with a search for lower electronic states, in the DFT code, 8 runs (80 to 81 atoms): 15 to 22 s each on one H100.", "r²SCAN vibrations in the DFT code (80 atoms): 50 s on one H100.", "search for forms and paths on a learned potential (81 atoms): 1,040 s on 16 vCPUs (Intel Xeon).", "r²SCAN single points on proposed structures in the DFT code, 3 runs (81 atoms): 140 to 407 s each on 16 vCPUs (Intel Xeon, Intel Xeon Platinum 8375C).", "r²SCAN relaxation, 8 runs (81 atoms): 82 to 421 s each on 16 vCPUs (AMD EPYC, AMD EPYC 9755, Intel Xeon).", "r²SCAN climbing-image elastic band in the DFT code, 4 runs (81 atoms): 671 to 1,532 s each on 16 vCPUs (AMD EPYC 9755, Intel Xeon 6975P-C).", "r²SCAN climbing-image elastic band in the DFT code (81 atoms): 34 s on one H100.", "r²SCAN single point, with a search for lower electronic states, in the DFT code, 7 runs (81 atoms): 317 to 1,994 s each on 16 vCPUs (AMD EPYC, Intel Xeon, Intel Xeon 6975P-C).", "PBEsol single point, with a search for lower electronic states, in the DFT code, 6 runs (81 atoms): 97 to 306 s each on 16 vCPUs (AMD EPYC, AMD EPYC 9755, AMD EPYC 9R45, Intel Xeon).", "RPBE single point, with a search for lower electronic states, in the DFT code, 3 runs (81 atoms): 177 to 213 s each on 16 vCPUs (Intel Xeon).", "r²SCAN vibrations, for some of the atoms, in the DFT code, 16 runs (81 atoms): 80 to 102 s each on one H100.", "search for forms and paths on a learned potential (81 atoms): 453 s on 32 vCPUs (Intel Xeon)."]}